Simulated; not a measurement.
{"title": "Selective deposition: binding and first reactions of Co(iPr-amd)₂ [bis(N,N'-diisopropylacetamidinato)cobalt] on methylated amorphous SiO₂ (a model of SiOCH), with 2.8 Si–CH₃ and 1.4 OH per nm²", "notation": "A star marks what is bound to the surface. iPr-amd is N,N'-diisopropylacetamidinato.", "series": [{"series": "Selective deposition: Co(iPr-amd)₂ [bis(N,N'-diisopropylacetamidinato)cobalt] on each surface", "what_changes": "the surface"}, {"series": "Selective deposition: each precursor on methylated amorphous SiO₂ (a model of SiOCH), with 2.8 Si–CH₃ and 1.4 OH per nm²", "what_changes": "the precursor"}], "method": {"slab": "The slab was cut from a glass that the learned potential PET-MAD-S 1.6 quenched from the melt, and that r²SCAN+rVV10 relaxed to zero stress. Its lower part is held, and the cut bonds there are capped with H or OH. That potential chose which silanols to condense, and CH₃ then took the place of four of the six OH that were left. One OH lies in the open, and the other is sheltered, on a Si that also bears a CH₃. r²SCAN+rVV10 relaxed that, and found none of a learned potential's annealed forms lower. For this record DFT relaxed all but the 34 held atoms of the slab's 109 (Si₂₉C₄H₂₀O₅₆), in a periodic cell of 12.05 by 12.04 Å at 91° (1.45 nm²) that is 35 Å high.", "dft": "Plane-wave PAW DFT in our DFT code, with a cutoff of 540 eV (around which the plane waves fade out), the Γ point alone, Gaussian smearing of 0.01 eV and a dipole correction. Each gas is one molecule in a box, at the same cutoff. Structures were converged on r²SCAN+rVV10's own forces, to 0.03 eV/Å unless a doubt says otherwise, by our optimiser, in which a learned potential only chooses the next point. Each energy is then a single point with a search for lower electronic states, magnetic ones included. The values in HSE06-D3(BJ), optB88-vdW, rev-vdW-DF2 and ωB97M-V are such single points on r²SCAN+rVV10's structures, and not those methods' own minima or saddles.", "search_for_poses": "Poses of the whole molecule were proposed by the learned potential PET-MAD-S 1.6.0 and another learned potential, from 240 starts and by brief heating. DFT relaxed 7 of the lowest. The bound state is the lowest that stayed whole, of those and of the reactions' own starts, and a lower one may exist.", "search_for_reactions": "The sorts of reaction were chosen by rule, from the molecule's groups and the face's sites. Each was searched with the potential PET-MAD (PET-MAD-S 1.6, learned from r²SCAN without spin), with D3(BJ) added, from many docked starts at a few sites of each kind and from the lowest poses, by climbing from half-made bonds and by driving them. A second search with a learned potential proposed further paths. DFT followed the likeliest paths of the likeliest sorts, going by their tops and by how firmly their products are held. A product is its own path's, and a lower one may lie at another site. A saddle has a negative curvature in DFT, and was followed down on both sides. No barrier was searched for between the gas, the bound state and a path's own start. A lower path, or another reaction altogether, may exist.", "states": "All of these are r²SCAN+rVV10's, unless a key names another method. An atom's number is its place in the cell, and a bonded neighbour is any atom within about 1.3 times the sum of the covalent radii, which at a saddle can be a mere contact. Energies count from the surface before the step, with any arriving gas far away. An imaginary wavenumber is from DFT's curvature along a direction that the optimiser's model gave, so its size is a lower limit. Atoms' moments are Hirshfeld's. A slab's gap and edges are those of the whole thin slab at its k-points, surface states and underside included, so they aren't the material's own. Where a molecule has no bound empty level, its LUMO is a state of its box. The dipole is the whole cell's, and is positive where its positive end is on top. Lists of vibrations hold the other atoms still, and so can give a smaller imaginary one. Positions are those of the molecule and the atoms that hold it, with the vacuum along +z."}, "known_errors": ["This method's transition states missed our check against measurements: r²SCAN+rVV10 put 18 of 19, mostly of small molecules on silicon and metals, lower against the gas than experiments do, and was off by 0.38 eV on average (76% of their mean size, or 3.7 decades in a rate at 250 °C), and rev-vdW-DF2 by 0.30 eV (59%). A second check judged r²SCAN+rVV10's mean errors by pass marks that we fixed beforehand. Its measurements are mostly of small molecules, and its desorptions mostly of weakly bound ones, near 200 K. The 55 free-energy barriers to desorption from metals were 22% off, mostly too high, which passes, but is no better than guessing one value for all (rev-vdW-DF2 was 30% off, mostly too low, and misses). Without Au and Ag r²SCAN+rVV10's error is 32%, which would miss. The 31 on bare oxides and graphite were 18% off, which passes (rev-vdW-DF2 was 29% off, and misses). The 20 prefactors of desorption were 1.5 decades off, mostly too high, which only just passes, but is no better than guessing one value for all. The 16 free-energy barriers to a first reaction on metals were 26% off, mostly too low, which misses (rev-vdW-DF2 was 26% off, mostly too low, and misses). The 14 free-energy barriers to a layer's decomposition on metals were 51% off, mostly too high, which misses, and is no better than guessing one value for all (rev-vdW-DF2 was 50% off, and misses). The worst was four times too high, in a perfect layer that left its fragments no free site, and 3 more layers gave no value. The 10 chances that a precursor reacts at a collision were 4.2 decades off, too high in 8, which misses, and is no better than guessing one value for all (rev-vdW-DF2 was 4.0 decades off, too high in 8, and misses). About half of those references are our estimates from the dose that saturates a face, whereas the calculation is for its best site. The 12 chances that H₂ or CH₄ reacts at a collision with a metal were 1.6 decades off, too high in 12, which passes (rev-vdW-DF2 was 1.0 decades off, too high in 10, and passes). The 43 full layers' densities were 27% off, which misses. On metals the outcome was right for 42 of 43 molecules that react on heating, and 18 of 27 that leave whole, which misses. Another 5 of its slowest cases hadn't ended. No rate was checked for a precursor of Mo, Ru or Hf, on a native oxide, or for any precursor on a layer.", "In r²SCAN+rVV10, 39 bound states moved by 0.02 eV on average (1% of the binding), and by 0.2 eV at most. The tops of 34 fastest reactions moved by 0.11 eV (11% of the barrier): four were lower by 0.1 to 0.5 eV, and three were higher, the worst by 0.8 and 1.2 eV. Once a slower reaction's top fell by 0.5 eV, which made it the fastest. Both searches share their potentials and their rules for sites, so they can miss the same path.", "Four cases with cobalt's spin, three of them on its oxide, were repeated in VASP as r²SCAN+rVV10 single points. Of their 14 energies, 12 agree within 0.03 eV (by 1% of their mean size, on average). The other two are 0.4 and 1.1 eV higher in VASP (32% and 24%), which kept another spin in the first, and probably another electronic state in the second. Two repeats on the metal didn't finish.", "Outside the rates, energies are electronic ones, extrapolated to no smearing, with no zero-point, thermal or entropy terms and no spin–orbit coupling. They hold for this slab and coverage, and the slab's size wasn't varied for this case.", "The face is one ideal slab, without steps, defects or impurities other than any that its description names, and it carries one such molecule in each cell.", "These are calculated steps on ideal slabs, and no forecast of whether or where a film grows, even where the methods agree. A rule that we built on such steps called 22 of 50 published cases of selective deposition rightly (44%), where always saying “no selectivity” gets 25.", "The SiOCH slab may not be in its lowest form. "], "doubts": ["This is one patch of 1.5 nm² of one glass, whose sites differ from each other and from other patches'. It has strained small rings, and hollows about 5 Å deep. Its methyls are all on top, where a real low-k film also has them inside, and often pores."], "binding": {"value": {"quantity": "adsorption energy, which is negative where it binds. With its sign turned it's the barrier to desorption, if none lies in the way of adsorption", "eV": {"r²SCAN+rVV10": -1.1, "HSE06-D3(BJ)": -1.2, "optB88-vdW": -1.45, "rev-vdW-DF2": -1.04, "ωB97M-V": -1.18}, "agreement": "The slab's 5 methods with dispersion agree on the sign, and span 0.41 eV, or 37% of r²SCAN+rVV10's value."}, "relaxed_poses_above_the_lowest_in_r²SCAN+rVV10_eV": "0.00, 0.00, 0.06, 0.22, 0.28, 0.28, 0.34. These are the relaxations' own energies, before any search for a lower magnetic state.", "held_by": "1 hydrogen bond between its N and the face's H", "shortest_distances_Å": {"its N to the face's H": 1.75}, "states": {"the surface alone": {"bonded_neighbours_Å": {"H107": "O106 0.96"}, "bader_charges_e": {"H107": 0.61}, "gap_eV": {"r²SCAN+rVV10": 6.29, "HSE06-D3(BJ)": 7.33}, "band_edges_from_the_vacuum_eV": {"r²SCAN+rVV10": {"highest_filled": -7.73, "lowest_empty": -1.43}, "HSE06-D3(BJ)": {"highest_filled": -8.57, "lowest_empty": -1.24}}, "dipole_e_Å": -0.13}, "the free molecule": {"bonded_neighbours_Å": {"Co110": "N144 2.00, N117 2.00, N141 2.00, N114 2.00", "C139": "H151 1.10, N141 1.45, C138 1.52, C140 1.53", "N141": "C142 1.33, C139 1.45, Co110 2.00"}, "bader_charges_e": {"Co110": 1.18, "C139": 0.45, "N141": -1.3}, "moments_muB": {"molecule": 3.0, "Co110": 2.57}, "homo_lumo_gap_eV": {"r²SCAN+rVV10": 2.3, "HSE06-D3(BJ)": 4.31}}, "the bound molecule": {"bonded_neighbours_Å": {"H107": "O106 1.00", "Co110": "N114 1.99, N117 1.99, N144 2.00, N141 2.03", "C139": "H151 1.10, N141 1.46, C138 1.52, C140 1.53", "N141": "C142 1.36, C139 1.46, Co110 2.03"}, "bader_charges_e": {"H107": 0.64, "Co110": 1.18, "C139": 0.41, "N141": -1.26, "sum over the atoms from the gas": 0.07}, "moments_muB": {"cell": 3.0, "Co110": 2.57}, "gap_eV": {"r²SCAN+rVV10": 2.28, "HSE06-D3(BJ)": 4.18}, "dipole_e_Å": 0.23}}, "vibrations": {"method": "r²SCAN+rVV10, harmonic, with imaginary wavenumbers written as negative", "moving_atoms": "C16H35CoN4", "zero_point_energy_less_the_reactants_eV": 0.05, "wavenumbers_per_cm": [3147, 3134, 3119, 3114, 3110, 3105, 3102, 3095, 3093, 3093, 3091, 3091, 3091, 3089, 3089, 3087, 3084, 3084, 3082, 3080, 3033, 3025, 3016, 3015, 3014, 3014, 3011, 3010, 3009, 3007, 3005, 2955, 2950, 2930, 2927, 1559, 1535, 1503, 1503, 1500, 1496, 1491, 1489, 1487, 1487, 1486, 1483, 1478, 1477, 1476, 1475, 1472, 1472, 1471, 1469, 1465, 1462, 1450, 1404, 1400, 1398, 1396, 1395, 1380, 1378, 1377, 1376, 1373, 1372, 1356, 1353, 1342, 1340, 1338, 1337, 1333, 1329, 1236, 1217, 1190, 1189, 1183, 1182, 1157, 1156, 1138, 1137, 1133, 1133, 1078, 1075, 1039, 1034, 1028, 1025, 1006, 952, 950, 948, 944, 936, 934, 926, 923, 920, 919, 887, 883, 848, 833, 831, 822, 815, 635, 629, 577, 561, 554, 552, 490, 471, 466, 460, 456, 428, 406, 396, 387, 377, 373, 322, 301, 290, 289, 282, 279, 267, 262, 260, 247, 236, 232, 230, 198, 167, 153, 146, 134, 129, 126, 112, 108, 106, 91, 88, 82, 77, 73, 63, 56, 54, 46, 41, 36, 32, 24, 18, 14]}, "positions_Å": "O106 -0.68 0.94 15.75; H107 -0.79 0.52 16.65; Co110 0.71 0.00 19.12; C111 2.81 1.19 16.45; C112 3.42 1.26 17.84; C113 4.53 0.22 18.01; N114 2.37 1.05 18.82; C115 2.45 1.34 20.11; C116 3.56 2.13 20.75; N117 1.42 0.84 20.78; C118 1.17 1.08 22.18; C119 0.51 -0.16 22.78; C120 0.28 2.31 22.38; H121 2.35 0.20 16.30; H122 3.57 1.33 15.68; H123 2.02 1.93 16.33; H124 3.85 2.26 17.97; H125 5.31 0.37 17.26; H126 4.98 0.28 19.00; H127 4.12 -0.78 17.88; H128 4.15 1.48 21.41; H129 4.23 2.55 20.00; H130 3.16 2.93 21.36; H131 2.12 1.25 22.71; H132 0.27 -0.01 23.83; H133 -0.41 -0.38 22.24; H134 1.17 -1.03 22.68; H135 -0.68 2.15 21.88; H136 0.09 2.50 23.43; H137 0.74 3.20 21.94; C138 -2.07 2.16 18.49; C139 -2.39 0.66 18.50; C140 -3.02 0.27 19.83; N141 -1.14 -0.06 18.26; C142 -1.08 -1.41 18.23; C143 -2.20 -2.30 17.80; N144 0.12 -1.83 18.56; C145 0.50 -3.23 18.62; C146 1.99 -3.35 18.31; C147 0.19 -3.81 20.00; H148 -2.96 2.74 18.75; H149 -1.29 2.36 19.24; H150 -1.71 2.48 17.52; H151 -3.11 0.46 17.69; H152 -3.25 -0.80 19.87; H153 -2.33 0.50 20.65; H154 -3.95 0.82 20.00; H155 -1.94 -2.79 16.86; H156 -2.39 -3.09 18.53; H157 -3.12 -1.73 17.65; H158 -0.05 -3.80 17.86; H159 2.31 -4.39 18.31; H160 2.56 -2.81 19.07; H161 2.22 -2.92 17.34; H162 0.74 -3.24 20.76; H163 -0.87 -3.74 20.23; H164 0.49 -4.85 20.06"}, "reactions": [{"sort": "exchange of its iPr-amd with the face's O–H", "equation": "O–H* + Co(iPr-amd)₂ → O–Co(iPr-amd)* + HiPr-amd", "reacting_bonds": {"where_the_path's_search_began": "at an OH bonded to one Si, with that group's own hydrogen", "bonds_to_form": ["H107–N117", "Co110–O106"], "bonds_to_break": ["O106–H107"], "bonds_free_to_break_or_stay": ["Co110–N114", "Co110–N117"]}, "outcome": "One saddle was found on the path.", "values": [{"quantity": "barrier, from the bound molecule to the highest saddle", "eV": {"r²SCAN+rVV10": 0.2, "HSE06-D3(BJ)": 0.19, "optB88-vdW": 0.2, "rev-vdW-DF2": 0.3, "ωB97M-V": 0.17}, "agreement": "The slab's 5 methods with dispersion span 0.13 eV, or 65% of r²SCAN+rVV10's value."}, {"quantity": "energy of the highest saddle, from the reactants apart", "eV": {"r²SCAN+rVV10": -0.9, "HSE06-D3(BJ)": -1.01, "optB88-vdW": -1.24, "rev-vdW-DF2": -0.73, "ωB97M-V": -1.01}, "agreement": "The slab's 5 methods with dispersion agree on the sign, and span 0.51 eV, or 57% of r²SCAN+rVV10's value."}, {"quantity": "reaction energy with all the products on the surface, from the reactants apart", "eV": {"r²SCAN+rVV10": -1.65, "HSE06-D3(BJ)": -1.77, "optB88-vdW": -1.99, "rev-vdW-DF2": -1.43, "ωB97M-V": -1.84}, "agreement": "The slab's 5 methods with dispersion agree on the sign, and span 0.56 eV, or 34% of r²SCAN+rVV10's value."}, {"quantity": "reaction energy with the by-product in the gas, from the reactants apart", "eV": {"r²SCAN+rVV10": -0.41, "HSE06-D3(BJ)": -0.5, "optB88-vdW": -0.7, "rev-vdW-DF2": -0.45, "ωB97M-V": -0.47}, "agreement": "The slab's 5 methods with dispersion agree on the sign, and span 0.29 eV, or 71% of r²SCAN+rVV10's value."}, {"quantity": "desorption energy of the by-product, which includes the surface's relaxation afterwards, with no barrier searched for", "eV": {"r²SCAN+rVV10": 1.25, "HSE06-D3(BJ)": 1.27, "optB88-vdW": 1.3, "rev-vdW-DF2": 0.97, "ωB97M-V": 1.36}, "agreement": "The slab's 5 methods with dispersion agree on the sign, and span 0.39 eV, or 31% of r²SCAN+rVV10's value."}], "states": [{"state": "the path's start", "is": "a minimum", "energy_eV": -1.03, "lengths_Å": {"H107–N117": 1.81, "Co110–O106": 3.53, "O106–H107": 0.99, "Co110–N114": 1.98, "Co110–N117": 2.08}, "bonded_neighbours_Å": {"O106": "H107 0.99, Si71 1.59", "H107": "O106 0.99", "Co110": "N114 1.98, N144 1.99, N141 2.00, N117 2.08", "N114": "C115 1.32, C112 1.45, Co110 1.98", "N117": "C115 1.35, C118 1.46, Co110 2.08"}, "bader_charges_e": {"O106": -1.52, "H107": 0.65, "Co110": 1.18, "N114": -1.31, "N117": -1.26, "sum over the atoms from the gas": 0.06}, "moments_muB": {"cell": 3.0, "Co110": 2.57}, "gap_eV": {"r²SCAN+rVV10": 2.26, "HSE06-D3(BJ)": 4.1}, "dipole_e_Å": 0.25}, {"state": "the saddle", "is": "a saddle", "energy_eV": -0.9, "lengths_Å": {"H107–N117": 1.47, "Co110–O106": 2.4, "O106–H107": 1.08, "Co110–N114": 1.97, "Co110–N117": 2.34}, "angles_deg": {"O106–H107–N117": 160, "Co110–N117–H107": 68, "H107–O106–Co110": 68, "N114–Co110–O106": 90, "N117–Co110–O106": 64}, "imaginary_wavenumber_per_cm": 91, "bonded_neighbours_Å": {"O106": "H107 1.08, Si71 1.60", "H107": "O106 1.08", "Co110": "N114 1.97, N144 2.00, N141 2.03", "N114": "C115 1.32, C112 1.45, Co110 1.97", "N117": "C115 1.34, C118 1.46"}, "bader_charges_e": {"O106": -1.54, "H107": 0.62, "Co110": 1.23, "N114": -1.3, "N117": -1.28}, "moments_muB": {"cell": 3.0, "Co110": 2.59}, "gap_eV": {"r²SCAN+rVV10": 2.11, "HSE06-D3(BJ)": 4.01}, "dipole_e_Å": 0.27}, {"state": "the path's end", "is": "a minimum", "energy_eV": -1.65, "lengths_Å": {"H107–N117": 1.01, "Co110–O106": 1.89, "O106–H107": 2.94, "Co110–N114": 2.03, "Co110–N117": 3.13}, "bonded_neighbours_Å": {"O106": "Si71 1.57, Co110 1.89", "H107": "N117 1.01", "Co110": "O106 1.89, N144 2.01, N114 2.03, N141 2.07", "N114": "C115 1.30, C112 1.46, Co110 2.03", "N117": "H107 1.01, C115 1.35, C118 1.46"}, "bader_charges_e": {"O106": -1.55, "H107": 0.41, "Co110": 1.26, "N114": -1.28, "N117": -1.23}, "moments_muB": {"cell": 3.0, "Co110": 2.6}, "gap_eV": {"r²SCAN+rVV10": 2.03, "HSE06-D3(BJ)": 3.85}, "dipole_e_Å": 0.57}, {"state": "the surface after the step", "is": "a minimum", "lengths_Å": {"Co110–O106": 1.8}, "bonded_neighbours_Å": {"O106": "Si71 1.58, Co110 1.80", "Co110": "O106 1.80, N141 1.94, N144 1.96"}, "bader_charges_e": {"O106": -1.52, "Co110": 1.17}, "moments_muB": {"cell": 3.0, "Co110": 2.55, "O106": 0.12, "N144": 0.12, "N141": 0.11}, "gap_eV": {"r²SCAN+rVV10": 2.01, "HSE06-D3(BJ)": 3.83}, "band_edges_from_the_vacuum_eV": {"r²SCAN+rVV10": {"highest_filled": -4.76, "lowest_empty": -2.74}, "HSE06-D3(BJ)": {"highest_filled": -5.42, "lowest_empty": -1.59}}, "dipole_e_Å": 0.24}, {"state": "the leaving gas", "is": "a molecule of C₈H₁₈N₂", "lengths_Å": {"H107–N117": 1.01}, "bonded_neighbours_Å": {"H107": "N117 1.01", "N114": "C115 1.28, C112 1.45", "N117": "H107 1.01, C115 1.37, C118 1.46"}, "bader_charges_e": {"H107": 0.38, "N114": -1.27, "N117": -1.21}, "homo_lumo_gap_eV": {"r²SCAN+rVV10": 4.92, "HSE06-D3(BJ)": 5.19}}], "vibrations_at_its_top": {"method": "r²SCAN+rVV10, harmonic, with imaginary wavenumbers written as negative", "moving_atoms": "C16H35CoN4OSi", "zero_point_energy_less_the_reactants_eV": 0.01, "wavenumbers_per_cm": [3143, 3129, 3126, 3123, 3115, 3115, 3108, 3105, 3102, 3101, 3100, 3099, 3097, 3095, 3095, 3093, 3090, 3089, 3087, 3081, 3043, 3033, 3027, 3026, 3022, 3017, 3016, 3015, 3010, 3008, 2983, 2978, 2966, 2960, 1831, 1543, 1528, 1505, 1503, 1499, 1495, 1491, 1486, 1485, 1484, 1482, 1478, 1477, 1475, 1474, 1470, 1470, 1467, 1466, 1465, 1464, 1460, 1447, 1436, 1407, 1402, 1396, 1395, 1381, 1378, 1377, 1375, 1373, 1371, 1362, 1353, 1351, 1347, 1345, 1341, 1335, 1325, 1251, 1232, 1202, 1196, 1189, 1184, 1170, 1161, 1160, 1144, 1141, 1139, 1127, 1077, 1062, 1035, 1033, 1028, 1028, 999, 970, 964, 955, 947, 946, 942, 935, 930, 927, 923, 917, 894, 891, 832, 831, 822, 817, 663, 639, 633, 632, 572, 564, 560, 546, 485, 474, 472, 457, 452, 436, 422, 400, 396, 375, 364, 336, 315, 304, 303, 289, 285, 276, 267, 252, 243, 239, 235, 232, 226, 214, 208, 168, 163, 153, 151, 135, 134, 129, 119, 116, 104, 102, 91, 88, 82, 79, 75, 64, 58, 55, 52, 41, 34, 29, 20, -82]}, "positions_Å": {"the saddle": "Si71 10.39 0.66 14.56; O106 11.31 0.68 15.87; H107 12.04 1.35 16.32; Co110 12.34 -0.28 17.82; C111 11.55 0.58 21.24; C112 10.91 1.36 20.10; C113 9.52 0.84 19.79; N114 11.72 1.25 18.90; C115 12.54 2.18 18.43; C116 12.92 3.42 19.18; N117 13.05 1.87 17.23; C118 14.14 2.65 16.65; C119 14.08 2.49 15.15; C120 15.52 2.21 17.15; H121 11.70 -0.46 20.93; H122 10.92 0.59 22.13; H123 12.53 0.99 21.50; H124 10.82 2.41 20.39; H125 8.87 0.89 20.66; H126 9.06 1.41 18.97; H127 9.58 -0.21 19.47; H128 12.58 4.31 18.65; H129 12.51 3.43 20.19; H130 14.01 3.49 19.26; H131 14.01 3.71 16.90; H132 14.87 3.05 14.65; H133 14.19 1.44 14.89; H134 13.12 2.83 14.75; H135 15.68 1.16 16.90; H136 16.30 2.80 16.66; H137 15.63 2.34 18.23; C138 15.36 -0.22 20.07; C139 15.14 -1.47 19.21; C140 16.22 -1.61 18.14; N141 13.81 -1.41 18.64; C142 13.06 -2.50 18.50; C143 13.52 -3.88 18.87; N144 11.86 -2.22 18.00; C145 10.78 -3.17 17.97; C146 10.21 -3.42 19.36; C147 9.71 -2.65 17.03; H148 16.37 -0.19 20.46; H149 15.19 0.67 19.46; H150 14.65 -0.20 20.90; H151 15.21 -2.34 19.88; H152 17.21 -1.69 18.59; H153 16.05 -2.49 17.52; H154 16.21 -0.74 17.47; H155 13.54 -4.01 19.96; H156 12.86 -4.64 18.46; H157 14.53 -4.06 18.51; H158 11.13 -4.13 17.57; H159 9.39 -4.14 19.32; H160 9.82 -2.49 19.78; H161 10.97 -3.80 20.05; H162 9.33 -1.69 17.38; H163 10.11 -2.52 16.03; H164 8.88 -3.35 16.97", "the surface after the step": "Si71 10.31 0.71 14.54; O106 11.11 0.92 15.89; Co110 12.49 0.33 16.88; C138 15.82 1.92 18.33; C139 15.59 1.15 17.03; C140 15.39 2.11 15.86; N141 14.41 0.31 17.14; C142 14.37 -0.90 17.69; C143 15.56 -1.70 18.09; N144 13.10 -1.30 17.78; C145 12.64 -2.57 18.32; C146 12.84 -2.64 19.83; C147 11.16 -2.71 17.98; H148 16.71 2.55 18.26; H149 14.96 2.55 18.55; H150 15.96 1.23 19.17; H151 16.47 0.53 16.82; H152 16.23 2.79 15.77; H153 15.29 1.56 14.92; H154 14.48 2.70 16.02; H155 15.94 -1.35 19.06; H156 15.32 -2.76 18.18; H157 16.36 -1.57 17.36; H158 13.19 -3.39 17.84; H159 12.47 -3.59 20.22; H160 12.30 -1.83 20.32; H161 13.90 -2.56 20.11; H162 10.59 -1.93 18.47; H163 11.00 -2.63 16.90; H164 10.78 -3.68 18.31"}}], "rates": {"about": "Rates are by transition-state theory, from each named method's energies on r²SCAN+rVV10's structures, with a value for each temperature. The spread is the range of the methods' logarithms. rev-vdW-DF2 and optB88-vdW are close kin, so their agreement shows little. Gases are ideal, with their translation, rigid rotation, symmetry number and spin. Calculated vibrations are r²SCAN+rVV10's harmonic ones, of the whole molecule and of the surface's light atoms that it engages. A small imaginary one counts as real, and any under 50 cm⁻¹ is raised to that. Every site is taken to cover 0.2 nm², to match the calculated one, to ignore its neighbours and to trap each molecule that strikes it while it's empty. Desorption follows from that by detailed balance. “At once” marks a constant over kT/h, about 10¹³ s⁻¹, where this theory fails and no spread is given. A reaction's rate is how fast an unreacted site is converted for good, if that were its only reaction. A product can fall back until its by-product leaves, or until a further step uses it up, which is assumed to take a second. Only the time that a site spends unreacted is counted, so a rate can exceed that step's. The rate includes the wait for a molecule, so it can't exceed the collisions, and methods that all reach that limit may still differ on the barrier. Tunnelling, other conformers and a weakly bound molecule's free gliding are left out, so the spread isn't the whole error. These are single steps on an ideal face, and not rates of growth.", "celsius": [150, 250, 350, 450], "gas_pressure_Pa": 10, "log10_collisions_with_a_site_per_second": [4.1, 4.1, 4.1, 4.0], "the_whole_molecule": {"vibrations": "calculated", "entropy_of_adsorption_J_per_mol_K_at_250_C_and_1_bar": -236, "desorption": {"log10_prefactor_per_second_at_250_C": 20.2, "arrhenius_activation_energy_eV_at_250_C": {"r²SCAN+rVV10": 1.01, "rev-vdW-DF2": 0.94, "optB88-vdW": 1.35, "HSE06-D3(BJ)": 1.11, "ωB97M-V": 1.08}, "log10_rate_constant_per_second": {"r²SCAN+rVV10": [8.2, 10.5, 12.1, 13.2], "rev-vdW-DF2": [8.9, 11.1, 12.6, "at once"], "optB88-vdW": [4.1, 7.2, 9.2, 10.7], "HSE06-D3(BJ)": [7.0, 9.5, 11.2, 12.4], "ωB97M-V": [7.3, 9.8, 11.4, 12.6], "spread": [4.8, 3.9, 3.4, null]}}, "log10_share_of_sites_taken_if_it_did_not_react": {"r²SCAN+rVV10": [-4.1, -6.4, -8.0, -9.1], "rev-vdW-DF2": [-4.8, -7.0, -8.5, -9.6], "optB88-vdW": [-0.3, -3.1, -5.2, -6.7], "HSE06-D3(BJ)": [-2.8, -5.4, -7.2, -8.4], "ωB97M-V": [-3.1, -5.7, -7.4, -8.6], "spread": [4.5, 3.9, 3.3, 2.9]}}, "reactions": [{"equation": "O–H* + Co(iPr-amd)₂ → O–Co(iPr-amd)* + HiPr-amd", "vibrations": "calculated", "over_its_transition_state_from_the_bound_molecule": {"log10_prefactor_per_second_at_250_C": 11.8, "arrhenius_activation_energy_eV_at_250_C": {"r²SCAN+rVV10": 0.15, "rev-vdW-DF2": 0.26, "optB88-vdW": 0.16, "HSE06-D3(BJ)": 0.15, "ωB97M-V": 0.12}, "log10_rate_constant_per_second": {"r²SCAN+rVV10": [9.9, 10.3, 10.5, 10.7], "rev-vdW-DF2": [8.6, 9.2, 9.6, 9.9], "optB88-vdW": [9.8, 10.2, 10.5, 10.6], "HSE06-D3(BJ)": [10.0, 10.3, 10.5, 10.7], "ωB97M-V": [10.3, 10.6, 10.8, 10.9], "spread": [1.7, 1.4, 1.2, 1.0]}}, "log10_reverse_rate_constant_per_second": {"r²SCAN+rVV10": [5.4, 6.9, 7.8, 8.5], "rev-vdW-DF2": [6.1, 7.4, 8.3, 8.9], "optB88-vdW": [5.4, 6.9, 7.8, 8.5], "HSE06-D3(BJ)": [5.3, 6.8, 7.8, 8.5], "ωB97M-V": [4.5, 6.1, 7.2, 8.0], "spread": [1.6, 1.3, 1.1, 0.9]}, "desorption_of_its_by_product": {"log10_prefactor_per_second_at_250_C": 19.5, "arrhenius_activation_energy_eV_at_250_C": {"r²SCAN+rVV10": 1.12, "rev-vdW-DF2": 0.85, "optB88-vdW": 1.17, "HSE06-D3(BJ)": 1.14, "ωB97M-V": 1.24}, "log10_rate_constant_per_second": {"r²SCAN+rVV10": [6.1, 8.7, 10.4, 11.6], "rev-vdW-DF2": [9.4, 11.3, 12.6, "at once"], "optB88-vdW": [5.5, 8.2, 10.0, 11.3], "HSE06-D3(BJ)": [5.9, 8.5, 10.2, 11.5], "ωB97M-V": [4.8, 7.6, 9.5, 10.8], "spread": [4.6, 3.7, 3.1, null]}}, "log10_chance_that_a_colliding_molecule_reacts_before_it_leaves": {"r²SCAN+rVV10": [0.0, -0.4, -1.5, -2.5], "rev-vdW-DF2": [-0.5, -1.9, -2.9, -3.6], "optB88-vdW": [0.0, 0.0, 0.0, -0.4], "HSE06-D3(BJ)": [0.0, -0.1, -0.8, -1.7], "ωB97M-V": [0.0, -0.1, -0.8, -1.7], "spread": [0.5, 1.9, 2.9, 3.2]}, "log10_rate_per_site_per_second": {"r²SCAN+rVV10": [4.1, 3.7, 2.5, 1.6], "rev-vdW-DF2": [3.7, 2.2, 1.1, 0.4], "optB88-vdW": [4.1, 4.1, 4.0, 3.7], "HSE06-D3(BJ)": [4.1, 4.0, 3.3, 2.3], "ωB97M-V": [4.1, 4.0, 3.3, 2.3], "spread": [0.4, 1.9, 2.9, 3.3]}}]}, "run_times": ["placing of the adsorbate's starts, by geometry alone: 13 s on 4 vCPUs (Intel Xeon).", "relaxations with a learned potential, and not DFT, 2 runs (164 atoms): 1 to 88 s each on one shared H100.", "anneals by molecular dynamics, and relaxations with a learned potential, and not DFT, 2 runs (136 to 164 atoms): 30 to 52 s each on one shared H100.", "search for poses with the learned potential PET-MAD-S 1.6.0 and D3 (164 atoms): 3,579 s on 16 vCPUs (AMD EPYC).", "r²SCAN+rVV10 relaxation in our DFT code, with the learned potential PET-MAD choosing the steps, 12 runs (109 to 164 atoms): 38 to 3,211 s each on 16 vCPUs (AMD EPYC, Intel Xeon).", "r²SCAN+rVV10 single point in our DFT code, with a search for lower electronic states, 9 runs (109 to 164 atoms): 50 to 751 s each on 16 vCPUs (AMD EPYC, Intel Xeon).", "r²SCAN+rVV10 relaxation of a molecule in our DFT code, with the learned potential PET-MAD choosing the steps (55 atoms): 603 s on 16 vCPUs (AMD EPYC).", "r²SCAN+rVV10 single point of a molecule in our DFT code, with a search for lower electronic states (55 atoms): 136 s on 16 vCPUs (AMD EPYC).", "search for the step's paths with the learned potential PET-MAD and D3(BJ) (164 atoms): 13,738 s on 16 vCPUs (AMD EPYC).", "first guesses at the step's saddles with the learned potential PET-MAD and D3(BJ) (164 atoms): 1,336 s on 16 vCPUs (AMD EPYC).", "searches for saddles and their ends with a learned potential, and not DFT, 3 runs (164 atoms): 32 to 175 s each on one shared H100.", "turning groups about their bonds, with no energies: 6 s on 4 vCPUs (AMD EPYC).", "checks of the proposed structures with the learned potential PET-MAD and D3(BJ) (164 atoms): 884 s on 8 vCPUs (AMD EPYC).", "r²SCAN+rVV10 search for saddles and their ends in our DFT code, with the learned potential PET-MAD choosing the steps (164 atoms): 4,892 s on 32 vCPUs (Intel Xeon).", "r²SCAN+rVV10 relaxation of a molecule in our DFT code, with the learned potential PET-MAD choosing the steps (28 atoms): 183 s on 8 vCPUs (Intel Xeon).", "r²SCAN+rVV10 single point of a molecule in our DFT code, with a search for lower electronic states (28 atoms): 153 s on 8 vCPUs (Intel Xeon).", "rev-vdW-DF2 single point of a molecule in our DFT code, with a search for lower electronic states (55 atoms): 70 s on 16 vCPUs (AMD EPYC).", "optB88-vdW single point of a molecule in our DFT code, with a search for lower electronic states (55 atoms): 66 s on 16 vCPUs (AMD EPYC).", "HSE06-D3(BJ) single point of a molecule in our DFT code, with a search for lower electronic states, 2 runs (28 to 55 atoms): 92 to 750 s each on 16 vCPUs (Intel Xeon).", "a run of our DFT code that needed more memory, 3 runs (55 to 164 atoms): 330 to 1,124 s each on 16 vCPUs (AMD EPYC, Intel Xeon).", "ωB97M-V single point of a molecule in our DFT code, with a search for lower electronic states (55 atoms): 1,869 s on 32 vCPUs (Intel Xeon).", "rev-vdW-DF2 single point of a molecule in our DFT code, with a search for lower electronic states (28 atoms): 62 s on 8 vCPUs (Intel Xeon).", "optB88-vdW single point of a molecule in our DFT code, with a search for lower electronic states (28 atoms): 60 s on 8 vCPUs (Intel Xeon).", "ωB97M-V single point of a molecule in our DFT code, with a search for lower electronic states (28 atoms): 86 s on 16 vCPUs (AMD EPYC).", "rev-vdW-DF2 single point in our DFT code, with a search for lower electronic states, 2 runs (109 to 164 atoms): 49 to 290 s each on 16 vCPUs (AMD EPYC, Intel Xeon).", "optB88-vdW single point in our DFT code, with a search for lower electronic states, 2 runs (109 to 164 atoms): 37 to 335 s each on 16 vCPUs (AMD EPYC, Intel Xeon).", "HSE06-D3(BJ) single point in our DFT code, with a search for lower electronic states (109 atoms): 16 s on one H200.", "ωB97M-V single point in our DFT code, with a search for lower electronic states (109 atoms): 30 s on one H200.", "rev-vdW-DF2 single points on 4 structures in our DFT code, with a search for lower electronic states (164 atoms): 858 s on 16 vCPUs (Intel Xeon).", "optB88-vdW single points on 4 structures in our DFT code, with a search for lower electronic states (164 atoms): 965 s on 16 vCPUs (Intel Xeon).", "HSE06-D3(BJ) single points on 4 structures in our DFT code, with a search for lower electronic states (164 atoms): 8,002 s on 16 vCPUs (Intel Xeon).", "ωB97M-V single points on 4 structures in our DFT code, with a search for lower electronic states (164 atoms): 9,835 s on 32 vCPUs (Intel Xeon).", "r²SCAN+rVV10 force constants by finite differences in our DFT code, 22 runs (55 to 164 atoms): 84 to 11,496 s each on 16 vCPUs (AMD EPYC, Intel Xeon).", "HSE06-D3(BJ) single point in our DFT code, with a search for lower electronic states (164 atoms): 1,095 s on 16 vCPUs (AMD EPYC).", "ωB97M-V single point in our DFT code, with a search for lower electronic states (164 atoms): 2,482 s on 32 vCPUs (Intel Xeon).", "r²SCAN+rVV10 force constants by finite differences in our DFT code (28 atoms): 1,900 s on 8 vCPUs (AMD EPYC)."]}